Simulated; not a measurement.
{"film": "amorphous Ga–Zn oxide (Ga:Zn = 1:2)", "defect": "an oxygen vacancy", "method": "Plane-wave PAW DFT in VASP 6.6.1, with the potentials In_d, Ga_d_GW, Zn, O and H, at 450 eV, in a periodic amorphous cell of about 72 metal atoms, made self-consistent at the one k-point (¼, ¼, ¼). Each run begins with a rough one in PBEsol, which in a charged cell gives a BRMIX warning, as it starts from neutral atoms. Every run is a single point at a structure that r²SCAN relaxed in our DFT code, in a cell that a learned potential had quenched. A defect's structure is a minimum from a search about one site. It needn't be the lowest there, nor its charge the stable one. The cell has one defect for about 100 O, and a uniform background cancels any charge. Its O are matched to the perfect film's by the least movement, which also names any vacant site, and a distance from the defect is from the nearest of that site and its H. r²SCAN and LAK are meta-GGAs, and HSE06 is a screened hybrid. A quadrupole coupling, as NMR sees it, is C_Q = eQV_zz/h, where V_zz is the largest principal value in size of the electric field gradient at the nucleus, with the atoms at rest and no spin. η is that tensor's asymmetry, from 0 to 1, and near 1 the sign of C_Q means little. Q is 2.85783 for ²H, −25.58 for ¹⁷O, 772 for ¹¹⁵In, 107 for ⁷¹Ga and 122 for ⁶⁷Zn, in mb (Pyykkö, Mol. Phys. 116, 1328, 2018), the last good to 8%. The cores are frozen, so their polarisation is left out. The atoms described are any H, any hydroxyl's O, the nearest metal to any H on metal and, where electrons are trapped, the nearby metal or pair of metals whose spheres gain most s electrons in r²SCAN. Beside an H, those must also match the metals that hold the electrons in our DFT code. If that leaves no O or no metal, the most changed one is added, which is that within 4 Å whose 1s level the defect moves most, up or down. In, Ga and Zn count as bonded to O within 2.65, 2.35 and 2.5 Å, and to H within 2.45, 2.2 and 2.25, and H to O within 1.3.", "film's_making": "The film is modelled by 7 cubic, periodic and stoichiometric cells of 156 atoms, with no surface and no hydrogen of their own. A learned potential cooled each from a melt, at 30 K/ps from 1,900 to 700 K, at no pressure. Most compositions were cooled more slowly, but those like this one then tend to crystallise. 1 more of this film's cells was dropped for beginning to crystallise. r²SCAN relaxed the cells to zero pressure, though a cube keeps a shear stress of about 1 GPa, and aged them: it put a vacancy (neutral, and +2) or a proton at each O, or a hydride beside each metal atom, relaxed, undid that and relaxed again, and kept any form that was over 0.04 eV lower with no O–O or metal–metal bond. A wider search can still find lower ones. A sputtered or ALD film isn't made so, and its structure may differ.", "known_errors": "Against PySCF's r²SCAN with all electrons in 11 small molecules, the gradients at In, Ga and Zn were on average 10 to 12% too small with the usual potentials, and 2 to 4% with semicore ones, which free the next s and p shells. With either they were about 4% too small at O, and 3% too large at H. In four cells of amorphous InGaZnO₄, semicore potentials raised In's by 10%, Ga's by 9% and Zn's by 4%. No value here is corrected for that. In five defects' cells with the usual potentials, a cutoff of 600 eV or four k-points moved an element's in r²SCAN by under 1% on average. No larger cell was tried, and no second code has repeated a film.", "lab_check": "Against seven measured couplings of Zn, Ga and O in crystalline oxides and hydroxides, r²SCAN's median miss was 20%, which misses our bar of 15%, LAK's 20% and HSE06's 18%. r²SCAN's were 20 to 26% too small at three Ga, 43% at the one Zn, and up to 17% too large at three O. With semicore potentials, which we tried afterwards, its median miss was 18%. We found none at In or H, or in a film.", "series": "Quadrupole couplings: oxygen vacancies in amorphous Ga–Zn oxide (Ga:Zn = 1:2)", "cell": {"name": "cell 6, site 147", "atoms_with_no_defect": "Ga24 Zn48 O84", "side_Å": 12.54, "film's_density_g/cm³": 5.14}, "charge": "+2", "metals_about_the_vacant_site_in_the_perfect_film": "GaZn2", "atoms_within_4_Å_of_the_defect_or_described_below,_by_their_numbers_in_this_cell,_xyz_in_Å": "the vacant site: 0.00 0.00 0.00; O 92: 1.22 -0.73 0.52; Zn 32: 0.05 0.32 1.82; Ga 21: 0.37 -1.73 -0.73; O 152: -1.46 -1.28 -0.40; Zn 35: -2.07 0.46 -0.48; O 135: -1.79 1.09 1.29; O 125: 0.92 -1.28 -2.52; Ga 4: 2.99 -0.02 0.83; O 114: 0.31 2.20 2.41; O 94: 2.77 1.75 0.28; O 84: -2.33 1.82 -1.70; O 128: -0.17 3.44 0.08; Zn 57: -0.58 2.62 -2.16; Zn 55: 1.49 2.95 1.03; O 110: -0.34 -0.75 3.42; Ga 7: -1.34 2.93 1.46; Ga 16: -2.34 -2.61 0.59; Zn 48: 1.15 0.51 -3.35; O 142: -0.05 -3.41 -1.39; O 102: 1.39 2.43 -2.45; O 96: 2.74 -0.13 2.63; Zn 26: -0.70 -2.37 -2.98; O 108: -0.94 -3.46 1.45; O 151: 3.13 0.45 -2.29; Ga 5: 2.94 2.12 -1.51; Zn 34: -3.32 0.18 2.19", "about_this_form": ["The film doesn't go back once this defect is undone, so its changes include a lasting rearrangement."], "nuclei": [{"nucleus": "¹⁷O of atom 152", "is": "the most changed O within 4 Å", "neighbours_(and_how_many_O_each_metal_has)": "Zn at 1.85 Å (3 O), Ga at 1.87 Å (4 O), Ga at 1.91 Å (4 O)", "from_the_defect_Å": 1.99, "in_the_perfect_film": "Ga at 1.83 Å (5 O), Zn at 1.88 Å (4 O), Zn at 1.94 Å (4 O)", "moved_from_there_Å": 1.51, "in_the_perfect_film_in_r²SCAN": {"C_Q_MHz": 4.53, "η": 0.72}, "C_Q_MHz": {"r²SCAN": 5.92, "LAK": 5.66, "HSE06": 6.06}, "η": {"r²SCAN": 0.16, "LAK": 0.17, "HSE06": 0.17}}, {"nucleus": "⁶⁷Zn of atom 35", "is": "the most changed metal within 4 Å", "neighbours": "O at 1.85, 1.85 and 1.91 Å; nearest metal Zn at 2.96 Å", "from_the_defect_Å": 2.18, "in_the_perfect_film": "O at 1.88, 1.93, 1.96 and 1.97 Å; nearest metal Zn at 2.82 Å", "moved_from_there_Å": 0.21, "in_the_perfect_film_in_r²SCAN": {"C_Q_MHz": 15.9, "η": 0.57}, "C_Q_MHz": {"r²SCAN": 58.4, "LAK": 59.1, "HSE06": 59.1}, "η": {"r²SCAN": 0.3, "LAK": 0.29, "HSE06": 0.35}}], "other_atoms_within_4_Å": {"columns": "the atom (and its neighbours), its distance from the defect in Å, C_Q in MHz in the perfect film in r²SCAN, the same here in r²SCAN, LAK and HSE06, and η here in r²SCAN", "rows": ["O 92 (Ga2Zn, was Ga3) 1.51 5.81 5.90 5.52 6.11 0.40", "Zn 32 (4 O) 1.84 20.0 13.7 14.0 14.0 0.56", "Ga 21 (4 O) 1.92 15.0 -29.7 -29.7 -31.1 0.66", "O 135 (GaZn3) 2.46 -3.14 -1.80 1.69 -1.93 0.93", "O 125 (GaZn3) 2.97 2.14 2.66 2.61 2.69 0.49", "Ga 4 (4 O) 3.10 21.6 15.3 15.3 16.0 0.98", "O 114 (GaZn3) 3.28 1.37 1.50 1.47 1.50 0.39", "O 94 (Ga2Zn) 3.29 5.78 5.34 4.97 5.52 0.59", "O 84 (GaZn3) 3.41 -2.82 3.19 3.09 3.26 0.61", "O 128 (GaZn3) 3.44 -2.31 -2.38 -2.22 -2.56 0.40", "Zn 57 (5 O) 3.45 -22.5 20.1 20.6 20.7 0.89", "Zn 55 (4 O) 3.46 -13.0 -13.6 -13.8 -14.2 0.98", "O 110 (GaZn3) 3.52 3.10 3.44 3.33 3.53 0.81", "Ga 7 (5 O) 3.54 -8.2 8.3 8.3 8.7 0.93", "Ga 16 (4 O, was 5 O) 3.56 28.4 -12.9 -12.9 -13.5 0.50", "Zn 48 (5 O) 3.58 11.1 11.3 11.6 11.7 0.33", "O 142 (GaZn2, was Ga2Zn2) 3.68 -4.66 -4.92 -4.73 -5.02 0.72", "O 102 (GaZn3) 3.72 2.19 2.64 2.51 2.74 0.89", "O 96 (GaZn2) 3.81 4.71 4.81 4.43 4.98 0.76", "Zn 26 (4 O) 3.87 30.5 20.5 20.9 20.9 0.82", "O 108 (Ga2Zn) 3.87 4.87 4.42 4.02 4.66 0.79", "O 151 (Ga2Zn2) 3.91 -2.58 -2.75 -2.60 -2.89 0.60", "Ga 5 (4 O) 3.93 10.6 12.7 12.8 13.4 0.51", "Zn 34 (4 O) 3.98 18.6 -13.4 -13.5 -14.0 0.50"]}, "run_times": ["r²SCAN ground state, with core levels and field gradients, in VASP, 2 runs (155 to 156 atoms): 426 to 522 s each on 16 vCPUs (AMD EPYC, Intel Xeon).", "LAK ground state, with core levels and field gradients, in VASP (155 atoms): 454 s on 16 vCPUs (Intel Xeon).", "HSE06 ground state, with core levels and field gradients, in VASP (155 atoms): 3,276 s on 16 vCPUs (AMD EPYC)."]}